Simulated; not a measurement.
{"formula": "HfCuGa", "space_group": "P6_3mc", "property": "Bader charges", "method": {"name": "r²SCAN, with Bader's analysis of the density", "program": "our DFT code", "known_error": "In our tests on over 100 crystals, our DFT code's and VASP's mean charges of an element differed by 0.01 e in the median, and by about 0.3 e at most, in perchlorates, where our DFT code's match a calculation with all the electrons."}, "notes": ["A Bader charge is not an oxidation state: in a salt it's usually smaller, and in an alloy it also counts how the atoms share the space.", "Our own script averages the atoms' charges, and gives any maximum of the density on a bond between two like atoms of a non-metal or metalloid to those atoms.", "Electrons between the atoms, as in an electride, count as an atom's unless the density has a maximum there.", "The values leave out spin–orbit coupling."], "structure": {"cell": {"a": 4.157, "c": 6.454}, "sites": [["Hf", "2a", 0, 0, 0], ["Cu", "2b", "1/3", "2/3", 0.1909], ["Ga", "2b", "1/3", "2/3", 0.7729]], "relaxed_in": "r²SCAN", "starting_structure": "a calculated one from the Alexandria database"}, "values": {"mean_charges_e": {"Hf": 1.55, "Cu": -0.84, "Ga": -0.71}, "mean_basin_volumes_Å3": {"Hf": 14.5, "Cu": 16.0, "Ga": 17.8}}, "ground_state": {"method": "r²SCAN", "program": "our DFT code", "energy_above_hull_meV_per_atom": 0, "magnetic_order": "none"}, "run_times": {"this_property": ["Our DFT code, r²SCAN single point with Bader charges (6 atoms, 1,152 k-points): 36 s on 4 vCPUs (AMD EPYC)."]}}